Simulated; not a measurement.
{"formula": "PrIr2Ge2", "space_group": "P4/nmm", "property": "optical response and colour of a metal", "method": {"name": "r²SCAN", "program": "our DFT code", "known_error": "In our tests on 21 metals, its reflectance near 633 nm missed the measured one by 4 percentage points in the median, but by 19 to 28 in copper, TiN and AuAl₂, and in an earlier test by 38 in VN."}, "notes": ["The spectrum is that of independent particles, without local fields or spin–orbit coupling. The free electrons' damping isn't calculated, but taken as 0.1 eV. The transitions between bands are smeared by 0.1 eV, and their lifetimes, which would smooth peaks and dips, are left out.", "A reflectance is a flat surface's at normal incidence, and the colour is that of its mirror reflection in daylight. They and ε are means over polarisations. The film is free-standing and has that mean ε, and the sunlight is AM1.5G. The sphere is far smaller than the wavelength, and a value for a range is a mean over photon energy.", "The 4f electrons of Pr are held in the core, so every transition from or to them is missing.", "The lowest plasmon is taken as the first energy at which ε₁ rises through zero with an ε₂ under 2, or under 5 if that zero is sharp. The strongest peak of energy loss can lie far higher. Over 8 eV ε₁ often grazes zero, so the plasmon can be many eV wide, and another zero could have counted. Its energy hasn't been tested against measurement.", "The remaining notes are on the crystal's structure and ground state.", "Pr is calculated as trivalent, with its 4f electrons held in the core, so their moment and levels are left out. Its PAW file is pslibrary's, regenerated with an added f projector that was set by agreement with VASP.", "The ground state's values with spin–orbit coupling are our DFT code's without it, plus the changes that VASP finds in r²SCAN, since our DFT code can't add it with our PAW files that hold 4f electrons in the core."], "structure": {"origin_choice": 2, "cell": {"a": 4.277, "c": 10.078}, "sites": [["Pr", "2c", 0.25, 0.25, 0.2552], ["Ir", "2a", 0.75, 0.25, 0], ["Ir", "2c", 0.25, 0.25, 0.6258], ["Ge", "2b", 0.75, 0.25, 0.5], ["Ge", "2c", 0.25, 0.25, 0.8693]], "relaxed_in": "r²SCAN", "starting_structure": "a calculated one from the Materials Project"}, "values": {"unscreened_plasma_energy_of_free_electrons_eV": 3.94, "least_unscreened_plasma_energy_over_polarisations_eV": 2.09, "polarisation_of_plasmon_and_onset": "across c", "lowest_plasmon_eV": 17.72, "interband_onset_eV": null, "reflectance_percent": {"450 nm": 43, "550 nm": 51, "633 nm": 52, "650 nm": 52}, "permittivity_at_633_nm": {"ε1": 0.74, "ε2": 18}, "interband_ε2": {"0.5 eV": 40, "0.75 eV": 30, "1 eV": 41, "1.25 eV": 27, "1.5 eV": 26, "2 eV": 18, "3 eV": 11, "5 eV": 9.0}, "colour_CIELAB": {"L*": 76, "a*": -1, "b*": 8, "C*": 9}, "sunlight_absorbed_by_an_opaque_piece_percent": 45, "daylight_through_a_10_nm_film_percent": 28, "width_of_hyperbolic_range_eV": 0.0, "absorption_of_a_small_sphere_in_water_um2_per_um3": {"400 to 700 nm": 18, "700 to 1350 nm": 5.4}, "mean_interband_ε2_from_800_to_2500_nm": 32}, "ground_state": {"method": "r²SCAN", "program": "our DFT code", "energy_above_hull_meV_per_atom": 0, "magnetic_order_without_4f_moments": "none"}, "notes_on_the_results": {"notes": ["The free electrons' plasma energy is 3.94 eV (4.6 across c and 2.1 along c). The plasmon is given for light polarised across c, where the crystal conducts best. That polarisation's ε₁ first rises through zero at 1.28 eV, but with an ε₂ of 20 that is too damped to count as a plasmon. The lowest zero that is sharp, or has little loss, is the plasmon at 17.72 eV.", "Up to 8 eV, the mean ε₂ of the transitions between bands has local peaks of 42 at 1.0 eV and 11 at 4.2 eV. For light polarised across c, the ε₂ of the transitions between bands is already over 1 at 0.3 eV, the lowest energy that is looked at, so no onset is given. A clear window, in which it stays under 1 just above the plasmon, is looked for only where the plasmon lies under 5 eV.", "At 633 nm, by axis, ε is 3.4 + 19i across c and −4.6 + 15i along c. Depending on the polarisation, it reflects 50% across c and 56% along c, a contrast of 6 points.", "Between 0.5 and 5 eV, a small sphere of it in water absorbs with its most prominent peak at 3.36 eV, where its cross-section for each volume is 32 μm² per μm³ and ε is 0.36 + 8.7i for the polarisation that absorbs most. By 5 eV that cross-section has risen further, to 45. The sphere's plasmon needs ε₁ near −3.5 and a small ε₂.", "From 1.28 eV to 2.12 eV, ε₁ is negative for one polarisation and positive for another, and that is the widest of several such stretches. But to count as hyperbolic it has to be larger in size than ε₂ in both, and no such range is 0.05 eV wide. Within that stretch it comes nearest at 1.92 eV, where ε is 3.4 + 19i across c and −5.1 + 15i along c."]}, "run_times": {"this_property": ["Our DFT code, r²SCAN single point with independent-particle optics (10 atoms, 294 k-points, 84 empty bands): 24 min on 4 vCPUs (AMD EPYC)."]}}